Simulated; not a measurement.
{"series": "decomposition of an adsorbed fragment, as the reaction changes (crystal: Si; face: (001)-2×1; cover of the other sites: none; site: the two atoms of one dimer; other atom's group: H; strain: strained by −1.5% in its plane)", "what_changes": "the reaction", "about": "These values are gathered from the members' own records, and the series may have further members that aren't given here. A pair of members is compared in the methods that have both. The methods disagree on it if two put it in opposite orders, each by more than any stated margin, and it's otherwise too close to tell if one is within that margin. Signs are counted likewise. A percentage is null where the mean size is within the margin. Agreement between methods doesn't show that they're right.", "quantities": [{"quantity": "the largest rise on the whole way from the reactants to the products, any desorption included, in eV", "methods_and_checks": ["Plane-wave PAW DFT on slabs in the DFT code, with no zero-point terms. A learned potential proposed the structures, r²SCAN+rVV10 converged them, and any other method is a single point on those. This sort of step missed our check against measurements. Against a barrier that we estimated from the measured lifetime of SiH₃ on Si(001) and an assumed prefactor, with zero-point terms added and the lowest of our mechanisms, r²SCAN+rVV10 was 0.34 eV too low (36% of its size). On the same structures the error was 0.34 eV (37%) in HSE06-D3(BJ), 0.53 eV (56%) in rev-vdW-DF2, 0.40 eV (43%) in RPBE. RPBE has no dispersion term, so can put a state that dispersion binds, as it does a large adsorbed molecule, far too high. The methods' agreement is therefore also counted without it."], "members": [{"member": "BH₂* → BH* + H*, at the two atoms of one dimer (Si–BH₂ and Si–H)", "note": "Its value was withheld."}, {"member": "GeH₃* → GeH₂* + H*, at the two atoms of one dimer (Si–GeH₃ and Si–H)", "note": "Its own record says why its value may be off, so it's left out here."}, {"member": "PH₂* → PH* + H*, at the two atoms of one dimer (Si–PH₂ and Si–H)", "note": "Its own record lists a doubt. In one of its states a bare dimer is flat, and the methods disagree on what that costs.", "r²SCAN+rVV10": 0.86, "HSE06-D3(BJ)": 1.03, "rev-vdW-DF2": 0.98, "RPBE": 1.02}, {"member": "SiH₃* → SiH₂* + H*, at the two atoms of one dimer (Si–SiH₃ and Si–H)", "note": "Its own record lists a doubt.", "r²SCAN+rVV10": 0.85, "HSE06-D3(BJ)": 0.94, "rev-vdW-DF2": 1.0, "RPBE": 1.15}], "agreement": {"margin": 0.03, "all methods but RPBE": {"on_each_member's_sign": {"agree": 2, "disagree": 0}, "on_each_pair's_order": {"agree": 0, "disagree": 0, "too_close_to_tell": 1}}, "all methods": {"on_each_member's_sign": {"agree": 2, "disagree": 0}, "on_each_pair's_order": {"agree": 0, "disagree": 1}}, "HSE06-D3(BJ) against r²SCAN+rVV10": {"on_each_member's_sign": {"agree": 2, "disagree": 0}, "on_each_pair's_order": {"agree": 0, "disagree": 0, "too_close_to_tell": 1}, "mean_difference": 0.13, "mean_absolute_difference_as_percent_of_the_mean_size": 15.2, "mean_absolute_difference_in_changes_between_members_as_percent_of_their_mean_size": null}, "rev-vdW-DF2 against r²SCAN+rVV10": {"on_each_member's_sign": {"agree": 2, "disagree": 0}, "on_each_pair's_order": {"agree": 0, "disagree": 0, "too_close_to_tell": 1}, "mean_difference": 0.135, "mean_absolute_difference_as_percent_of_the_mean_size": 15.8, "mean_absolute_difference_in_changes_between_members_as_percent_of_their_mean_size": null}, "RPBE against r²SCAN+rVV10": {"on_each_member's_sign": {"agree": 2, "disagree": 0}, "on_each_pair's_order": {"agree": 0, "disagree": 0, "too_close_to_tell": 1}, "mean_difference": 0.23, "mean_absolute_difference_as_percent_of_the_mean_size": 26.9, "mean_absolute_difference_in_changes_between_members_as_percent_of_their_mean_size": null}}}, {"quantity": "the reaction energy, in eV", "methods_and_checks": ["Plane-wave PAW DFT on slabs in the DFT code, with no zero-point terms. A learned potential proposed the structures, r²SCAN+rVV10 converged them, and any other method is a single point on those. This sort of step missed our check against measurements. Against a barrier that we estimated from the measured lifetime of SiH₃ on Si(001) and an assumed prefactor, with zero-point terms added and the lowest of our mechanisms, r²SCAN+rVV10 was 0.34 eV too low (36% of its size). On the same structures the error was 0.34 eV (37%) in HSE06-D3(BJ), 0.53 eV (56%) in rev-vdW-DF2, 0.40 eV (43%) in RPBE. RPBE has no dispersion term, so can put a state that dispersion binds, as it does a large adsorbed molecule, far too high. The methods' agreement is therefore also counted without it."], "members": [{"member": "BH₂* → BH* + H*, at the two atoms of one dimer (Si–BH₂ and Si–H)", "note": "Its own record lists a doubt.", "r²SCAN+rVV10": -0.77, "HSE06-D3(BJ)": -0.68, "rev-vdW-DF2": -0.63, "RPBE": -0.64}, {"member": "GeH₃* → GeH₂* + H*, at the two atoms of one dimer (Si–GeH₃ and Si–H)", "note": "Its own record lists a doubt.", "r²SCAN+rVV10": -1.07, "HSE06-D3(BJ)": -1.02, "rev-vdW-DF2": -0.95, "RPBE": -0.86}, {"member": "PH₂* → PH* + H*, at the two atoms of one dimer (Si–PH₂ and Si–H)", "note": "Its own record lists a doubt. In one of its states a bare dimer is flat, and the methods disagree on what that costs.", "r²SCAN+rVV10": -0.69, "HSE06-D3(BJ)": -0.6, "rev-vdW-DF2": -0.59, "RPBE": -0.53}, {"member": "SiH₃* → SiH₂* + H*, at the two atoms of one dimer (Si–SiH₃ and Si–H)", "note": "Its own record lists a doubt.", "r²SCAN+rVV10": -0.94, "HSE06-D3(BJ)": -0.88, "rev-vdW-DF2": -0.79, "RPBE": -0.7}], "agreement": {"margin": 0.03, "all methods but RPBE": {"on_each_member's_sign": {"agree": 4, "disagree": 0}, "on_each_pair's_order": {"agree": 6, "disagree": 0}}, "all methods": {"on_each_member's_sign": {"agree": 4, "disagree": 0}, "on_each_pair's_order": {"agree": 6, "disagree": 0}}, "HSE06-D3(BJ) against r²SCAN+rVV10": {"on_each_member's_sign": {"agree": 4, "disagree": 0}, "on_each_pair's_order": {"agree": 6, "disagree": 0}, "mean_difference": 0.0725, "mean_absolute_difference_as_percent_of_the_mean_size": 8.4, "mean_absolute_difference_in_changes_between_members_as_percent_of_their_mean_size": 11.5}, "rev-vdW-DF2 against r²SCAN+rVV10": {"on_each_member's_sign": {"agree": 4, "disagree": 0}, "on_each_pair's_order": {"agree": 6, "disagree": 0}, "mean_difference": 0.128, "mean_absolute_difference_as_percent_of_the_mean_size": 14.7, "mean_absolute_difference_in_changes_between_members_as_percent_of_their_mean_size": 13.0}, "RPBE against r²SCAN+rVV10": {"on_each_member's_sign": {"agree": 4, "disagree": 0}, "on_each_pair's_order": {"agree": 6, "disagree": 0}, "mean_difference": 0.185, "mean_absolute_difference_as_percent_of_the_mean_size": 21.3, "mean_absolute_difference_in_changes_between_members_as_percent_of_their_mean_size": 29.0}}}]}